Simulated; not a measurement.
{"formula": "K2AgMnCl5", "space_group": "Cmc2_1", "property": "magnetic ground state among collinear orders", "method": {"name": "r²SCAN+U+rVV10 (U = 1.7 eV on Mn)", "program": "dft", "known_error": "On oxides and halides with a U in our tests, it told rightly whether a magnet has a net moment or is an antiferromagnet in 158 of 184, missed measured ordered moments by 0.3 μB on average, and gave an order to 10 of 11 that really have none. Its competing phases and elements may have used any of our builds. Put on one zero, their energies agreed within 0.13 meV per atom in nine of ten, but about one magnetic run in fifty ended in another state."}, "notes": ["The moments are spins alone, and a site's is that within a sphere whose radius is about 0.4 of its atom's shortest bond.", "A label such as Cl3 counts that element's sites, in the structure's order.", "In our tests on five chlorides and bromides, the gap in r²SCAN with a U was up to 1.5 eV too narrow."], "caution": "Some of these results are doubtful; see the notes after them.", "structure": {"cell": {"a": 4.188, "b": 18.137, "c": 11.844}, "sites": [["K", "4a", 0, 0.1267, 0], ["K", "4a", 0, 0.1092, 0.3721], ["Ag", "4a", 0, 0.2275, 0.6718], ["Mn", "4a", 0, 0.4112, 0.2127], ["Cl", "4a", 0, 0.0372, 0.6396], ["Cl", "4a", 0, 0.3177, 0.0436], ["Cl", "4a", 0, 0.2968, 0.3287], ["Cl", "4a", 0, 0.3657, 0.6846], ["Cl", "4a", 0, 0.4807, 0.3887]], "relaxed_in": "r²SCAN+U+rVV10 (U = 1.7 eV on Mn)", "starting_structure": "a calculated one from the Alexandria database"}, "values": {"magnetic_order": "antiferromagnetic", "kind_of_order_is_decided_in_this_method": true, "net_moment_μB_per_formula_unit": 0.0, "site_moments_μB": {"Mn": [4.4, -4.4], "Cl3": [0.03, -0.03], "Cl5": [0.03, -0.03]}, "list_of_orders": [{"order": "the ground state's order (spins opposed in all of the Mn–Mn pairs at 4.19 Å, none at 6.74 Å and half at 8.58 Å)", "energy_meV_per_magnetic_atom": -12.3}, {"order": "spins opposed in all of the Mn–Mn pairs at 4.19 Å, half at 6.74 Å and half at 8.58 Å", "energy_meV_per_magnetic_atom": -12.2}, {"order": "spins opposed in all of the Mn–Mn pairs at 4.19 Å, all at 6.74 Å and half at 8.58 Å", "energy_meV_per_magnetic_atom": -12.0}, {"order": "spins opposed in none of the Mn–Mn pairs at 4.19 Å, all at 6.74 Å and all at 8.58 Å", "energy_meV_per_magnetic_atom": -0.4}, {"order": "parallel spins", "energy_meV_per_magnetic_atom": 0}]}, "ground_state": {"method": "r²SCAN+U+rVV10", "program": "dft", "energy_above_hull_meV_per_atom": 32}, "notes_on_the_results": {"notes": ["By their coarse meshes of k-points, the list's energies can be several meV off.", "The crystal's relaxation moved far from the starting structure.", "Spins are opposed in all of the Mn–Mn pairs at 4.19 Å.", "This is the lowest state found from 13 collinear starts. The list's distances and energies, per Mn, are from rougher runs with fewer k-points, on the structure relaxed from parallel spins. With the full k-points, and relaxed only where that promised a gain, this state lies 12.3 meV per Mn below parallel spins. Relaxing this order promised next to no gain, so its structure is the one to which the parallel start relaxed. The list leaves out further states, from −0.2 up."]}}